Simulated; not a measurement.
{"reaction": "SiCl2(PH3) → SiCl2 + PH3", "what": "Loss of PH3 from dichloro(phosphine)silicon as a neutral molecule, in the gas", "ligands": {"PH3": "phosphine"}, "about": "Each species is calculated as one uncharged molecule in vacuum, in its lowest form found, whatever its form in a real solid, liquid or vapour. Molecules are chosen to fill series, and some have never been made.", "series": ["Loss of PH3 from MCl2(PH3) as a neutral molecule, in the gas", "Loss of L from SiCl2L as a neutral molecule, in the gas"], "method": {"program": "The DFT code, in Gaussian basis sets, with all electrons and scalar relativity (X2C).", "structures": "Shapes, conformers and spins were searched with the learned potential OrbMol-v2. The lowest few of each spin were then relaxed in PBE0-D3(BJ), which also gave the harmonic vibrations. That used x2c-TZVPPall on C and H, and the energies' basis on other atoms.", "energies": "Single points on those structures, each with a search for lower electronic states, in x2c-TZVPPall (quadruple zeta from K on) with added diffuse functions, and with no counterpoise correction. Open shells are unrestricted, and so is a singlet where that lowers it. Each species has the spin that is lowest in ωB97M-V, which is the main method. ωB97M(2) is a double hybrid.", "CCSD(T)": "On restricted Hartree–Fock orbitals, in x2c-TZVPPall, plus MP2's change on going to x2c-QZVPPall with added diffuse functions. Hf to Hg instead have cc-pwCVTZ-PP and cc-pwCVQZ-PP, with core potentials. The valence is correlated, with any shells just under it, and the rest is frozen. It isn't extrapolated to a complete basis.", "thermal_terms": "An ideal gas at 1 bar, of rigid rotors with PBE0-D3(BJ)'s unscaled harmonic vibrations. The entropy of modes under about 100 cm⁻¹ is damped by Grimme's formula. Only one conformer counts, so entropies and free energies of floppy molecules are rough. All the methods share these terms, and the spin–orbit shift.", "charges_and_bond_orders": "Intrinsic charges and spin populations come from the DFT code's own form of intrinsic atomic orbitals, and bond orders are Wiberg–Mayer indices in similar orbitals.", "spin_orbit_coupling": "Only degenerate radicals' first-order lowering is counted, from their PBE0 orbitals, or for a free atom from the DFT code's built-in PBE atom."}, "check_against_measurements": "This reaction counts as unchecked, as the check had too few cases like it. On 25 measured binding enthalpies of neutral ligands (mostly CO on transition metals, and amines and ethers on group 13), ωB97M-V is off by a mean of 13 kJ/mol (12%), and misses the marks that were set beforehand.", "check_of_the_search": "Of 139 random reactions that were searched again, with 2.5 times the effort and other random starts, 0 of 263 species and 2 of 32 saddles came out over 4 kJ/mol lower. The largest fall in a barrier was 41 kJ/mol (13%). The reaction enthalpies moved by a mean of 0.1 kJ/mol (0.04%). That leaves out 1 whose repeat hadn't ended.", "products_less_reactants": {"enthalpy_at_298_K_kJ_per_mol": {"ωB97M-V": 28.1, "PBE0-D3(BJ)": 48.2, "r²SCAN-D4": 42.8, "ωB97M(2)": 28.7, "CCSD(T)": 27.2}, "agreement": "The 5 values agree on its sign. They span 21 kJ/mol, or 75% of ωB97M-V's.", "its_parts_kJ_per_mol": {"ωB97M-V electronic energy": 35.2, "spin–orbit shift": 0.0, "PBE0-D3(BJ) zero-point energy": -8.3, "heating to 298 K": 1.1}, "PBE0-D3(BJ)_entropy_at_298_K_J_per_mol_K": 134, "ωB97M-V_Gibbs_energy_at_1_bar_kJ_per_mol": {"298 K": -12, "500 K": -40, "700 K": -67}, "D3(BJ)_dispersion's_part_of_PBE0's_value_kJ_per_mol": 11.5}, "the_broken_bond_in_PBE0-D3(BJ)": {"ligand": "PH3", "distances_Å": {"Si–P": 2.457}, "bond_order": 0.67, "relaxed_force_constant_N_per_m": 51, "ligand's_intrinsic_charge_e": 0.36, "ligand's_Bader_charge_e": 0.11, "electronic_energy_to_part_the_unrelaxed_fragments_kJ_per_mol": 72, "their_relaxation_afterwards_kJ_per_mol": {"the rest": -7, "the ligand": -10}}, "ceilings_on_the_rate": {"method": "A rough ceiling, as no path was searched: the equilibrium constant, times the rate at which the two products would rejoin if every collision of hard spheres 5 Å across did so, and at most kT/h. A barrier to rejoining, a change of spin or the need to line up makes the real rate lower, perhaps by powers of ten. It's the forward rate alone, in the high-pressure limit, so a small molecule at a reactor's pressure can be far slower, and a surface far faster. The rates aren't checked against measurements, and an error of 10 kJ/mol changes one 8-fold at 300 °C. The methods share their entropies, whose error can be tenfold too, and isn't in the spread.", "200 °C": {"log10_of_the_rate_per_s": {"ωB97M-V": 13.0, "PBE0-D3(BJ)": 11.6, "r²SCAN-D4": 12.2, "ωB97M(2)": 13.0, "CCSD(T)": 13.0}, "spread_across_methods_in_powers_of_ten": 1.3, "at the cap that kT/h sets": ["ωB97M-V", "ωB97M(2)", "CCSD(T)"]}, "300 °C": {"log10_of_the_rate_per_s": {"ωB97M-V": 13.1, "PBE0-D3(BJ)": 12.5, "r²SCAN-D4": 13.0, "ωB97M(2)": 13.1, "CCSD(T)": 13.1}, "spread_across_methods_in_powers_of_ten": 0.5, "at the cap that kT/h sets": ["ωB97M-V", "ωB97M(2)", "CCSD(T)"]}, "400 °C": {"log10_of_the_rate_per_s": {"ωB97M-V": 13.1, "PBE0-D3(BJ)": 13.1, "r²SCAN-D4": 13.1, "ωB97M(2)": 13.1, "CCSD(T)": 13.1}, "spread_across_methods_in_powers_of_ten": 0.0, "at the cap that kT/h sets": ["ωB97M-V", "r²SCAN-D4", "ωB97M(2)", "CCSD(T)"]}}, "species": [{"species": "SiCl2(PH3)", "name": "dichloro(phosphine)silicon", "formula": "H3Cl2PSi", "spin": "singlet", "starts_relaxed": {"by the learned potential": 40, "by DFT, until clearly higher": 4}, "in_PBE0-D3(BJ)": {"bonds_to_the_centre": [{"ligand": "Cl", "count": 2, "distances_Å": {"Si–Cl": 2.146}, "bond_order": 0.85, "relaxed_force_constant_N_per_m": 163, "ligand's_intrinsic_charge_e": -0.38}, {"ligand": "PH3", "count": 1, "distances_Å": {"Si–P": 2.457}, "bond_order": 0.67, "relaxed_force_constant_N_per_m": 51, "ligand's_intrinsic_charge_e": 0.36}], "angles_degrees": {"Cl–Si–Cl": [101], "Cl–Si–P": [87]}, "centre's_charge_e": {"intrinsic": 0.39, "Bader": 1.42}, "dipole_moment_D": 4.57, "highest_filled_level_eV": -6.61, "orbital_gap_eV": 5.32, "zero_point_energy_kJ_per_mol": 78.4, "entropy_at_298_K_J_per_mol_K": 358, "strongest_harmonic_infrared_bands_[cm⁻¹,km/mol]": [[414, 54], [450, 121], [483, 38], [970, 100], [2454, 30]], "atoms_Å": "Si 0.000 0.000 0.000; Cl 2.043 -0.612 -0.238; Cl -0.440 0.702 -1.979; P -0.620 -2.235 -0.809; H -0.352 -3.349 0.012; H 0.005 -2.634 -2.006; H -1.972 -2.481 -1.122"}}, {"species": "SiCl2", "name": "silicon dichloride", "formula": "Cl2Si", "spin": "singlet", "spins_tried": ["singlet", "triplet"], "starts_relaxed": {"by the learned potential": 14, "by DFT, until clearly higher": 6}, "in_PBE0-D3(BJ)": {"bonds_to_the_centre": [{"ligand": "Cl", "count": 2, "distances_Å": {"Si–Cl": 2.078}, "bond_order": 1.06, "relaxed_force_constant_N_per_m": 239, "ligand's_intrinsic_charge_e": -0.29}], "angles_degrees": {"Cl–Si–Cl": [101]}, "centre's_charge_e": {"intrinsic": 0.58, "Bader": 1.5}, "dipole_moment_D": 0.9, "highest_filled_level_eV": -7.79, "orbital_gap_eV": 4.89, "zero_point_energy_kJ_per_mol": 7.3, "entropy_at_298_K_J_per_mol_K": 282, "strongest_harmonic_infrared_bands_[cm⁻¹,km/mol]": [[196, 2], [512, 273]], "atoms_Å": "Si 0.000 0.000 0.000; Cl -1.897 -0.780 0.335; Cl 0.814 -1.434 -1.265"}}, {"species": "PH3", "name": "phosphine", "formula": "H3P", "smiles": "P", "spin": "singlet"}], "run_times": ["search over shapes, conformers and spins, with the learned potential OrbMol-v2, 3 runs (3 to 7 atoms): 8 to 27 s each on 4 vCPUs (AMD EPYC).", "PBE0-D3(BJ) relaxations and vibrations, in the DFT code, 3 runs (3 to 7 atoms): 8 to 273 s each on 4 vCPUs (AMD EPYC).", "single points in four functionals, with PBE0's charges and bond orders, in the DFT code, 3 runs (3 to 7 atoms): 8 to 57 s each on 4 vCPUs (AMD EPYC).", "CCSD(T) in a triple-zeta basis, and MP2 in a quadruple-zeta one, in the DFT code (7 atoms): 22 s on 8 vCPUs (AMD EPYC).", "CCSD(T) in a triple-zeta basis, and MP2 in a quadruple-zeta one, in the DFT code, 2 runs (3 to 4 atoms): 4 to 5 s each on 4 vCPUs (AMD EPYC).", "PBE0-D3(BJ) single points of the two unrelaxed fragments, in the DFT code (3 atoms): 11 s on 4 vCPUs (AMD EPYC)."]}